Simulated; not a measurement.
{"formula": "MnIn2O4", "space_group": "Fd-3m", "property": "dielectric response", "method": {"name": "r²SCAN+U (U = 1.7 eV on Mn) finite displacements for the vibrations and the Born charges, by forces and Berry phases, and HSE06 perturbation theory for the electronic permittivity, at 0 K, in its magnetic order", "program": "dft", "known_error": "In our tests of this method on magnetic insulators in which HSE06 gave a value, most of them with a U, the electronic permittivity was typically 5% from the measured one (12 crystals, whose mean errors reached 10%), and the static one typically 7% (15, many measured at room temperature, whose mean errors reached 21%)."}, "notes": ["Perturbation theory here doesn't take r²SCAN with spin, so the electronic permittivity is HSE06's, on the same structure.", "The indices and the reflectance, at normal incidence, hold well below the gap and above the vibrations, and the polarisability is by Clausius and Mossotti's relation.", "Tensors have x along a and y in the plane of a and b, and a Born tensor is that of the atom at its site's listed position, with a row for each direction of the field.", "The listed frequencies are harmonic, at Γ and transverse, with each degenerate set given once. Stability away from Γ wasn't calculated.", "The remaining notes are on the crystal's structure and ground state.", "In our tests on oxides of divalent Mn or Ni, the gap in r²SCAN with a U was mostly too narrow, by up to 1.8 eV.", "r²SCAN+U can choose the wrong magnetic order, or give one to a crystal that really has none."], "values": {"static_permittivity": 9.8, "electronic_permittivity": 3.88, "ionic_permittivity": 5.91, "refractive_index": 1.97, "principal_refractive_indices": [1.97, 1.97, 1.97], "birefringence": 0.0, "reflectance_below_the_gap": 0.107, "electronic_polarisability_Å3_per_formula_unit": 10.8, "static_permittivity_tensor": [[9.8, 0, 0], [0, 9.8, 0], [0, 0, 9.8]], "electronic_permittivity_tensor": [[3.88, 0, 0], [0, 3.88, 0], [0, 0, 3.88]], "born_charges_e": [{"site": "Mn", "mean": 2.38}, {"site": "In", "mean": 3.08, "tensor": [[3.08, 0.32, 0.32], [0.32, 3.08, 0.32], [0.32, 0.32, 3.08]]}, {"site": "O", "mean": -2.14, "tensor": [[-2.14, -0.15, -0.15], [-0.15, -2.14, -0.15], [-0.15, -0.15, -2.14]]}], "infrared_active_frequencies_cm-1": [149, 258, 359, 462], "permittivity_that_each_adds": [0.25, 0.43, 4.65, 0.58], "other_optical_frequencies_cm-1": [85, 166, 179, 298, 315, 328, 387, 404, 471, 515, 566, 589], "highest_polar_longitudinal_frequency_cm-1": 585}, "structure": {"origin_choice": 2, "cell": {"a": 9.049}, "sites": [["Mn", "8a", 0.125, 0.125, 0.125], ["In", "16d", 0.5, 0.5, 0.5], ["O", "32e", 0.2589, 0.2589, 0.2589]], "relaxed_in": "r²SCAN+U (U = 1.7 eV on Mn)", "starting_structure": "a calculated one from the Open Quantum Materials Database"}, "ground_state": {"method": "r²SCAN+U", "program": "dft", "energy_above_hull_meV_per_atom": 0, "magnetic_order": "antiferromagnetic"}, "notes_on_the_results": {"notes": ["Of the 5.91 that the ions add to the mean permittivity, 4.65 comes from the vibration at 359 cm⁻¹ (kinetic energy 81% O and 19% In) and 0.58 from that at 462 cm⁻¹ (90% O). The lowest vibration that adds 0.1 or more is at 149 cm⁻¹ (48% In and 44% Mn), and adds 0.25. The polar vibrations' mean frequency, weighted by what each adds and taken over inverse squares, is 323 cm⁻¹.", "The lowest optical vibration's kinetic energy is 92% In, and the highest one's 100% O.", "The structure's symmetry forbids piezoelectricity.", "For comparison, the crystal was relaxed again and calculated wholly in PBEsol, with a U of 3.9 eV on Mn. Its volume there is 0.1% smaller. Its gap on the k-mesh is then 1.24 eV. That gives a mean electronic permittivity of 4.64 and a static one of 10.7, with the lowest vibration at 82 cm⁻¹. That relaxation, and any run in PBEsol with phonons or Berry phases, count in this record's times, but not in its values."]}, "run_times": {"this_property": ["r²SCAN+U finite-difference Γ-point phonons with their ground state (14 atoms, 5×5×5 k-mesh, spin-polarised): 2.0 min on 16 vCPUs (Intel Xeon).", "r²SCAN+U single point with Berry-phase polarisation, 2 runs (14 atoms, 5×5×5 k-mesh, spin-polarised): 12 to 24 s each on 4 vCPUs (Intel Xeon).", "r²SCAN+U single point with Berry-phase polarisation, 3 runs (14 atoms, 5×5×5 k-mesh, spin-polarised): 7 to 15 s each on 16 vCPUs, summing to 36 s.", "HSE06 single point (14 atoms, 3×3×3 k-mesh, spin-polarised): 23 s on 16 vCPUs (Intel Xeon).", "HSE06 DFPT permittivity and Born charges with their ground state (14 atoms, 3×3×3 k-mesh, further k-points of its own for the field's response, spin-polarised): 4.8 min on 16 vCPUs (Intel Xeon).", "PBEsol+U single point, 2 runs (14 atoms, spin-polarised): 11 s (4×4×4 k-mesh) and 19 s (6×6×6 k-mesh) on 4 vCPUs (AMD EPYC).", "PBEsol+U relaxation (14 atoms, 4×4×4 k-mesh, spin-polarised, 5 steps): 19 s on 4 vCPUs (AMD EPYC).", "PBEsol+U single point with band energies, 2 runs (14 atoms, 6×6×6 k-mesh, spin-polarised): 20 s (bands at 13 k-points) and 29 s (bands at 33 k-points) on 4 vCPUs (AMD EPYC).", "PBEsol+U DFPT Γ-point phonons, permittivity and Born charges with their ground state (14 atoms, 5×5×5 k-mesh, further k-points of its own for the field's response, spin-polarised): 85 s on 16 vCPUs (AMD EPYC).", "Together these used 2.6 vCPU-hours."]}}